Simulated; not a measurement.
{"formula": "BaMg2(PO4)2", "space_group": "R-3", "property": "electric field gradients and quadrupole couplings", "method": {"name": "r²SCAN", "program": "dft", "known_error": "In our tests on 74 crystals, 83 quadrupole couplings of various elements lay typically 10% from the measured ones, and within 25% four times in five, though small ones can be far off."}, "notes": ["The gradients are for atoms at rest. Vzz is the tensor's principal value of largest size. A coupling is the size of eQVzz/h, for the isotope's tabulated quadrupole moment Q (Stone, IAEA, INDC(NDS)-0833, 2021). A site's number counts its element's sites in the structure's order.", "The remaining notes are on the crystal's structure and ground state.", "The gap in r²SCAN is typically 20 to 30% too narrow, by our tests."], "values": {"sites": {"Ba": {"Vzz_1e21_V_per_m2": 11.3, "asymmetry": 0.0, "isotope": "137Ba", "quadrupole_coupling_size_MHz": 64.4, "highest_NQR_line_MHz": 32.2}, "Mg": {"Vzz_1e21_V_per_m2": -0.24, "asymmetry": 0.0, "Vzz_axis": "along c", "isotope": "25Mg", "quadrupole_coupling_size_MHz": 1.17, "highest_NQR_line_MHz": 0.351}, "P": {"Vzz_1e21_V_per_m2": -2.75, "asymmetry": 0.0}, "O1": {"Vzz_1e21_V_per_m2": 7.52, "asymmetry": 0.0, "isotope": "17O", "quadrupole_coupling_size_MHz": 4.66, "highest_NQR_line_MHz": 1.4}, "O2": {"Vzz_1e21_V_per_m2": 9.63, "asymmetry": 0.17, "isotope": "17O", "quadrupole_coupling_size_MHz": 5.96, "highest_NQR_line_MHz": 1.78}}}, "structure": {"cell": {"a": 4.85, "c": 23.14}, "sites": [["Ba", "3a", 0, 0, 0], ["Mg", "6c", 0, 0, 0.1704], ["P", "6c", 0, 0, 0.4267], ["O", "6c", 0, 0, 0.3613], ["O", "18f", 0.0117, 0.3087, 0.551]], "relaxed_in": "r²SCAN", "starting_structure": "a calculated one from the Open Quantum Materials Database"}, "ground_state": {"method": "r²SCAN", "program": "dft", "energy_above_hull_meV_per_atom": 0, "magnetic_order": "none"}, "run_times": {"this_property": ["r²SCAN single point with electric field gradients (13 atoms, 256 k-points): 11 s on 4 vCPUs (AMD EPYC)."]}}